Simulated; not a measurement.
{"formula": "Mg30FeVO32", "space_group": "P4/mmm", "property": "Bader charges", "method": {"name": "r²SCAN+U (U = 2.5 eV on Fe and 1 eV on V), with Bader's analysis of the density", "program": "our DFT code", "known_error": "In our tests on over 100 crystals, our DFT code's and VASP's mean charges of an element differed by 0.01 e in the median, and by about 0.3 e at most, in perchlorates, where our DFT code's match a calculation with all the electrons."}, "notes": ["Sites are numbered by element in the order of the structure's list, and are given only where an element's atoms differ by 0.05 e or more.", "A Bader charge is not an oxidation state: in a salt it's usually smaller, and in an alloy it also counts how the atoms share the space.", "Our own script averages the atoms' charges, and gives any maximum of the density on a bond between two like atoms of a non-metal or metalloid to those atoms.", "The remaining notes are on the crystal's structure and ground state.", "In our tests on oxides, the gap in r²SCAN with a U missed measured ones by 0.5 eV on average, and was about as often too wide as too narrow.", "r²SCAN+U can choose the wrong magnetic order, or give one to a crystal that really has none."], "caution": "The crystal's structure or ground state is in some doubt; see the notes after the results.", "values": {"mean_charges_e": {"Mg": 1.74, "Fe": 1.39, "V": 1.44, "O": -1.72}, "charges_of_unlike_sites_e": {"O1": -1.68, "O2": -1.7, "O3": -1.74, "O4": -1.74, "O5": -1.69, "O6": -1.74, "O7": -1.7, "O8": -1.74}, "mean_basin_volumes_Å3": {"Mg": 4.5, "Fe": 9.0, "V": 9.4, "O": 14.0}}, "structure": {"cell": {"a": 8.437, "c": 8.413}, "sites": [["Mg", "1a", 0, 0, 0], ["Mg", "1c", 0.5, 0.5, 0], ["Mg", "2e", 0, 0.5, 0.5], ["Mg", "2f", 0, 0.5, 0], ["Mg", "4j", 0.25, 0.25, 0], ["Mg", "4k", 0.2493, 0.2493, 0.5], ["Mg", "8s", 0.2513, 0, 0.2501], ["Mg", "8t", 0.2497, 0.5, 0.2498], ["Fe", "1b", 0, 0, 0.5], ["V", "1d", 0.5, 0.5, 0.5], ["O", "2g", 0, 0, 0.2497], ["O", "2h", 0.5, 0.5, 0.2452], ["O", "4i", 0, 0.5, 0.2485], ["O", "4l", 0.2494, 0, 0], ["O", "4m", 0.2562, 0, 0.5], ["O", "4n", 0.2496, 0.5, 0], ["O", "4o", 0.2462, 0.5, 0.5], ["O", "8r", 0.2498, 0.2498, 0.2502]], "relaxed_in": "r²SCAN+U (U = 2.5 eV on Fe and 1 eV on V)", "starting_structure": "a calculated one from the Materials Project"}, "ground_state": {"method": "r²SCAN+U", "program": "our DFT code", "energy_above_hull_meV_per_atom": 15, "magnetic_order": "ferromagnetic", "kind_of_order_is_decided_in_this_method": false}, "notes_on_the_results": {"notes": ["The remaining notes are on the crystal's structure and ground state.", "The lowest calculated mixture of competing phases rests on the fitted energy of Fe, with which that metal's compounds are usually off by 0.1 eV for each of its atoms, and seldom by over 0.3. Alloys and other metal-rich compounds of Fe are left out in r²SCAN+U, and one of them might lower the mixture.", "The magnetic order is undecided, since the lowest states are too close to rank with confidence."]}, "run_times": {"this_property": ["Our DFT code, r²SCAN+U single point with Bader charges (64 atoms, 150 k-points, spin-polarised): 2.0 min on 16 vCPUs (AMD EPYC)."]}}